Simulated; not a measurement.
{"material": "Pm-3n Nb₃Pt(100) on Fm-3m PaN(100)", "family": "joints between two conductors", "design": {"substrate": "PaN", "film": "Nb3Pt", "fit": 1}, "method": "One abrupt interface between two stoichiometric slabs in vacuum, at 0 K, with the film strained to the substrate. Indices are on the axes of each space group's standard setting. Each crystal was relaxed beforehand in r²SCAN+rVV10 in VASP. The learned potential PET-MAD ranked its faces and endings, and with D3 chose the arrangement, and but for magnetic metals and some other magnets set the film's thinning and inner displacements and each slab's far face, which DFT holds as they are. r²SCAN+rVV10 in our DFT code (PAW, 480 eV, dipole correction) relaxed up to 6 Å on each side of the interface, and the same atoms of each slab alone, for up to three pairs of endings. The values are those of the pair with the highest work of separation less the cost of its two cuts, which is the potential's less what the bare slabs gain in DFT.", "check_against_measurements": {"summary": "The works were compared with published values for 30 pairs. The 6 pairs of solid elements, whose values rest on estimated surface energies, were 0.27 J/m² off (root mean square), but the 24 of a metal on a carbide, nitride or boride, mostly measured as liquid drops and then raised by 28% (the median by which the solid metals' calculated surface energies exceed their liquids' measured surface tensions), were 1.3 J/m² too high on average, and their differences hardly beat predicting none (1.15 against 1.26 J/m²). The work functions of 41 faces, nearly all of elements, were 0.31 eV off, and 0.11 eV too low on average. Works between other compounds, and the distance, are unchecked. About a fifth of the library was added after this comparison: most of its magnets, ordered alloys and semimetals, every crystal of over 24 atoms, and those with Pr, Nd or a noble gas.", "properties": {"work of separation": {"bar": "missed, with an error in a change of 1.18 J/m², against a bar of 0.45 and 1.44 for predicting no change", "least_change_taken_as_resolved": "1.45 J/m²"}, "contact potential": {"bar": "missed, with an error in a change of 0.41 eV, against a bar of 0.30 and 0.82 for predicting no change", "least_change_taken_as_resolved": "0.45 eV"}}}, "warnings": ["Nothing tests how far the two crystals would react in time, or whether this interface could be grown. Other faces, endings or oxygen contents can give very different values."], "substrate": {"formula": "PaN", "space_group": "Fm-3m", "lattice_lengths_A": [4.935, 4.935, 4.935], "face": "(100)", "cells_in_the_ending": 1, "outer_planes_before_relaxing": "PaN, PaN at 2.5 Å", "on_the_relaxed_bare_face": "each element's outermost atom lies at a depth of 0.0 Å for N and 0.1 Å for Pa", "bare_work_function_eV": 2.7}, "film": {"formula": "Nb3Pt", "space_group": "Pm-3n", "lattice_lengths_A": [5.159, 5.159, 5.159], "face": "(100)", "cells_in_the_ending": 1, "outer_planes_before_relaxing": "Nb, Nb₂Pt at 1.3 Å, Nb at 2.6 Å", "on_the_relaxed_bare_face": "each element's outermost atom lies at a depth of 0.0 Å for Nb and 1.1 Å for Pt", "note": "The lattice lengths are the unstrained crystal's, and the bare levels the strained film's.", "bare_work_function_eV": 3.66}, "fit": "1 cell of Nb₃Pt(100) on 2 of PaN(100), with [001] along [001], in 24.4 Å² and 40 atoms; the film is strained by −4.3% and −4.3% in the plane and +3.5% along its normal", "values": {"work_of_separation_J_per_m2": 3.63, "shortest_distance_across_A": 2.1, "contact_potential_eV": 0.96}, "standard_errors": {}, "definitions": {"work_of_separation_J_per_m2": "The energy to part the interface into two relaxed slabs, with the film still strained.", "shortest_distance_across_A": "The shortest distance between an atom of the substrate and one of the film.", "contact_potential_eV": "The film's work function less the substrate's, on the bare faces that join."}, "search": ["the learned potential PET-MAD, with D3's dispersion, relaxed 32 placings of 2 pairs of endings, and has a work of separation of 3.66 J/m² for this one", "PaN ends, before relaxing and in one cell of its face, in PaN, PaN at 2.5 Å", "Nb₃Pt ends, before relaxing and in one cell of its face, in Nb, Nb₂Pt at 1.3 Å, Nb at 2.6 Å"], "other_endings": ["in the same DFT with Nb₃Pt ending in Nb₂Pt, Nb at 1.3 Å, Nb₂Pt at 2.6 Å, which ranks 0.22 J/m² behind: contact potential +1.82 eV and work of separation 3.37 J/m², with a bare work function of 4.52 eV for Nb₃Pt and Nb–N nearest across (its joined cell's furthest atom, of Nb, moved 0.40 Å)"], "bonding": "shortest distance across 2.10 Å (Nb–N, the film's atom first); contacts within 1.17 times their covalent radii and 0.7 Å of both atoms' shortest: Nb–N 4.1 per nm² at 2.10 Å, Pt–Pa 4.1 per nm² at 3.21 Å, Nb–Pa 8.2 per nm² at 3.42 Å", "structure": {"cell_A": [[3.49, 3.49, 0.0], [-3.49, 3.49, 0.0], [0.0, 0.0, 38.4]], "symbols": "Pa N Pa N Pa N Pa N Pa N Pa N Pa N Pa N Pa N Pa N Nb Nb Pt Nb Nb Nb Pt Nb Nb Nb Pt Nb Nb Nb Pt Nb Nb Nb Pt Nb", "substrate_atoms": 20, "positions_from_the_learned_potential_A": [[3.48, 3.48, 7.47], [1.71, 1.74, 7.4], [-1.75, 5.23, 9.86], [3.48, 3.49, 9.76], [0.0, 0.0, 12.31], [1.74, 1.74, 12.31], [-1.74, 5.24, 14.78], [3.48, 3.5, 14.81], [-3.49, 3.49, 17.28], [1.74, 1.76, 17.08], [-0.01, 3.48, 7.47], [1.71, 5.23, 7.4], [1.74, 5.23, 9.86], [-0.01, 3.49, 9.76], [0.0, 3.49, 12.31], [-1.74, 1.74, 12.31], [-1.74, 1.75, 14.76], [-0.01, 3.5, 14.86], [0.0, 3.49, 17.42], [-1.74, 1.76, 17.04], [-2.64, 2.65, 31.0], [-0.84, 0.85, 30.99], [0.0, 3.5, 30.97], [1.75, 1.76, 29.9], [-0.86, 2.63, 28.42], [0.87, 4.37, 28.43], [0.0, 0.01, 28.41], [1.75, 1.75, 27.16], [-2.62, 2.63, 25.81], [-0.86, 0.87, 25.81], [0.01, 3.5, 25.81], [-1.74, 5.24, 24.52], [-0.86, 2.63, 23.15], [0.87, 4.36, 23.14], [0.0, 0.01, 23.16], [1.75, 1.75, 21.92], [-2.63, 2.64, 20.46], [-0.85, 0.86, 20.46], [0.01, 3.5, 20.51], [1.75, 1.75, 19.24]], "relaxed_positions_A": [[3.48, 3.48, 7.47], [1.71, 1.74, 7.4], [-1.75, 5.23, 9.86], [3.48, 3.49, 9.76], [0.0, 0.0, 12.31], [1.74, 1.74, 12.31], [-1.74, 5.23, 14.78], [3.49, 3.49, 14.78], [-3.49, 3.49, 17.25], [1.75, 1.75, 17.17], [-0.01, 3.48, 7.47], [1.71, 5.23, 7.4], [1.74, 5.23, 9.86], [-0.01, 3.49, 9.76], [0.0, 3.49, 12.31], [-1.74, 1.74, 12.31], [-1.74, 1.74, 14.77], [0.0, 3.49, 14.82], [0.0, 3.49, 17.35], [-1.74, 1.75, 17.1], [-2.64, 2.65, 31.02], [-0.84, 0.85, 31.01], [-0.0, 3.5, 30.99], [1.75, 1.75, 29.92], [-0.87, 2.63, 28.44], [0.87, 4.37, 28.45], [-0.0, 0.0, 28.43], [1.74, 1.75, 27.18], [-2.62, 2.63, 25.83], [-0.86, 0.87, 25.82], [0.0, 3.5, 25.83], [-1.74, 5.24, 24.55], [-0.86, 2.63, 23.16], [0.87, 4.36, 23.16], [0.0, 0.0, 23.16], [1.75, 1.75, 21.97], [-2.63, 2.64, 20.45], [-0.85, 0.86, 20.45], [0.0, 3.49, 20.56], [1.75, 1.75, 19.27]], "largest_force_eV_per_A": 0.072}, "run_times": ["structure search with the learned potential PET-MAD and D3 (40 atoms): 100 s on 16 vCPUs (AMD EPYC).", "r²SCAN+rVV10 relaxation of a slab in our DFT code, 3 runs (20 to 40 atoms): 215 to 1,009 s each on 16 vCPUs (Intel Xeon).", "r²SCAN+rVV10 single point of a slab in our DFT code, 3 runs (20 to 40 atoms): 157 to 775 s each on 16 vCPUs (Intel Xeon).", "r²SCAN+rVV10 relaxation of a slab in our DFT code, 2 runs (20 atoms): 58 to 78 s each on 16 vCPUs (Intel Xeon).", "r²SCAN+rVV10 single point of a slab in our DFT code, 2 runs (20 atoms): 32 to 84 s each on 16 vCPUs (Intel Xeon)."]}